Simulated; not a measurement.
{"formula": "K2TcI2Cl4", "space_group": "C2/m", "property": "magnetic ordering temperature, exchange couplings and magnons", "method": {"name": "r²SCAN+rVV10 fit to collinear orders' energies, with a classical Monte Carlo", "program": "The DFT code and UppASD 6.0.2", "known_error": "On insulators in our tests, it came within a quarter of the measured ordering temperature for 8 of 17, and was mostly too high."}, "notes": ["The couplings are from the energies of collinear orders, with the relaxed crystal held. 14 runs were made, in cells of up to 36 atoms. The k-meshes have 12 to 24 points.", "The magnons are from linear spin-wave theory without anisotropy.", "The Curie–Weiss temperature is much rougher than an ordering temperature, and can have the wrong sign where couplings compete.", "A coupling's neighbours are the number of such pairs that an atom of its first site has, on average.", "With the same couplings, quantum spins S would have mean-field and Curie–Weiss temperatures (S + 1)/S times as large as these classical ones.", "The values leave out spin–orbit coupling.", "The remaining notes are on the crystal's structure and ground state.", "Without a U, the gap in r²SCAN+rVV10 of a compound with moments on an open d shell can be several times too narrow.", "With spin–orbit coupling a gap in r²SCAN+rVV10 is usually too narrow, so it needn't be nearer the real one than the gap without.", "r²SCAN+rVV10 can choose the wrong magnetic order, or give one to a crystal that really has none."], "values": {"neel_temperature_K": 21, "mean_field_temperature_K": 30, "curie_weiss_temperature_K": -46, "model_keeps_the_order": true, "magnon_bandwidth_meV": 6.5, "fastest_magnon_speed_km_per_s": 5.2, "slowest_magnon_speed_km_per_s": 2.1, "mean_spins_with_what_they_induce_μB": {"Tc": 3.0}, "chief_couplings": [{"pair": "Tc–Tc", "distance_Å": 7.16, "neighbours": 2, "spins": "parallel", "J_meV": -0.8}, {"pair": "Tc–Tc", "distance_Å": 7.18, "neighbours": 4, "spins": "opposed", "J_meV": -0.94}, {"pair": "Tc–Tc", "distance_Å": 7.38, "neighbours": 4, "spins": "opposed", "J_meV": -1.5}, {"pair": "Tc–Tc", "distance_Å": 7.48, "neighbours": 2, "spins": "parallel", "J_meV": -0.2}]}, "structure": {"cell": {"a": 12.446, "b": 7.162, "c": 7.478, "beta": 124.71}, "sites": [["K", "4i", 0.2526, 0, 0.7955], ["Tc", "2a", 0, 0, 0], ["I", "4i", 0.2609, 0, 0.3308], ["Cl", "8j", 0.0369, 0.233, 0.8164]], "relaxed_in": "r²SCAN+rVV10", "starting_structure": "a calculated one from the Alexandria database"}, "ground_state": {"method": "r²SCAN+rVV10", "program": "dft", "energy_above_hull_meV_per_atom": 18, "magnetic_order": "antiferromagnetic"}, "notes_on_the_results": {"notes": ["They are fitted to E = −Σ J e·e over pairs of unit vectors, so a positive J favours parallel spins. There are 4 couplings, out to 7.5 Å, which take in those of longer bonds. The fit misses the energies by 0.03 meV per spin, where those energies span 9.8 meV per spin.", "All of one atom's couplings add up to: Tc +7.75 meV. In such a sum each counts as positive where it favours this order. In the model, parallel spins lie 9.8 meV per spin above this order, with the structure held.", "In the model this order is stable against every small turn, so no spiral, canting or other order lies lower."]}, "run_times": {"this_property": ["r²SCAN+rVV10 single point, 14 runs (spin-polarised): from 8 s (18 atoms, 24 k-points) to 35 s (36 atoms, 12 k-points) on 16 vCPUs (Intel Xeon), summing to 3.5 min.", "UppASD, classical Heisenberg Monte Carlo temperature scan with the model's ground state and spin waves (2 spins and 12 couplings per cell, supercells of some thousands of spins): 17 s on 16 vCPUs (AMD EPYC).", "Together these used 60 vCPU-minutes."]}}